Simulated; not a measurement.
{"formula": "Sc3CrO6", "space_group": "R-3", "property": "relaxed structure and ground state", "method": {"name": "r²SCAN0", "program": "dft", "in_general": "The crystal is relaxed with density functional theory in a plane-wave PAW code, using r²SCAN0, a hybrid of r²SCAN with a quarter of exact exchange, with spin. DFT starts from a learned potential's guess (PET-MAD or PET-OMat) where that lies near the starting structure, and from the starting structure too where the guess goes far. A few collinear magnetic orders are tried wherever a moment survives, and the relaxation keeps the starting symmetry unless such an order lowers it. All this is at 0 K, for perfectly ordered crystals, without zero-point energy, spin–orbit coupling, a Hubbard U or long-range dispersion forces. Here r²SCAN relaxes each crystal first and searches its magnetic orders. r²SCAN0 then relaxes it again on a coarser k-mesh, and its energy is corrected to the usual mesh by the change that r²SCAN shows between the two. In HSE06, where we tested it, that leaves an error of about 2 meV per atom in an insulator, and up to 20 in a metal. Where both functionals give a crystal no moments and a gap of over 0.15 eV, and r²SCAN shows that the coarser mesh displaces its structure, that is corrected in the same way."}, "structure": {"cell": {"a": 8.731, "c": 10.185}, "sites": [["Sc", "18f", 0.0426, 0.2673, 0.205], ["Cr", "3a", 0, 0, 0], ["Cr", "3b", 0, 0, 0.5], ["O", "18f", 0.0251, 0.2084, 0.401], ["O", "18f", 0.0273, 0.1866, 0.8788]], "relaxed_in": "r²SCAN0", "starting_structure": "a calculated one from the Alexandria database", "before_relaxation": {"space_group": "R-3", "cell": {"a": 8.86, "c": 10.345}, "sites": [["Sc", "18f", 0.0423, 0.267, 0.2058], ["Cr", "3a", 0, 0, 0], ["Cr", "3b", 0, 0, 0.5], ["O", "18f", 0.025, 0.2104, 0.4011], ["O", "18f", 0.0273, 0.1868, 0.8772]]}}, "values": {"volume_Å3_per_atom": 11.21, "density_g_per_cm3": 4.19, "formation_energy_eV_per_atom": -3.627, "band_gap_eV": 6.52, "least_direct_gap_eV": 6.56, "magnetic_order": "antiferromagnetic", "net_spin_moment_μB_per_formula_unit": 0.0, "largest_atomic_spin_moment_μB": 2.49}, "notes_on_the_results": {"notes": ["Relaxed Sc₃CrO₆: space group R-3, 20 atoms in the primitive cell, 11.21 Å³ per atom, 4.19 g/cm³", "Neighbours: Sc has 6 O at 2.05 to 2.16 Å. Cr1 has 6 O at 1.96 Å [CrO₆ octahedron, angles 85 to 95°]. Cr2 has 6 O at 1.99 Å [CrO₆ octahedron, angles 83 to 97°]. O1 has 1 Cr at 1.99 Å and 3 Sc (1 at 2.05 and 2 at 2.16 Å). O2 has 1 Cr at 1.96 Å and 3 Sc (1 at 2.08, 1 at 2.09 and 1 at 2.13 Å). The shortest Sc–Cr distance is 3.01 Å and Sc–Sc 3.22 Å.", "Formation energy: −3.627 eV per atom, from hcp Sc (space group P6_3/mmc, ferromagnetic in the lowest state that our search found in r²SCAN0, unlike the real metal), antiferromagnetic bcc Cr (space group Im-3m) and O₂ molecules.", "Magnetism: undecided, since r²SCAN0 can't rank its best parallel and opposed orders. The results here are for the one that is antiferromagnetic, with no net moment. Spins are opposed in half of the Cr1–Cr2 pairs at 5.09 Å and in half at 5.32 Å. The spins form (001) layers 1.7 Å apart, two up and two down. The moments within atomic spheres, whose radii are about 0.4 of each atom's shortest bond and so grow with it, are Cr1 ±2.43, Cr2 ±2.49 μB. r²SCAN searched the magnetic orders from seven collinear starts, and its best with opposed spins was then relaxed in r²SCAN0, as were parallel spins. In r²SCAN0 it lies 0.1 meV per Cr below them, which is too little to rank them. The order that can't be ranked against this one has a net moment. In r²SCAN itself, the best order with opposed spins lies 0.6 meV per Cr below parallel spins.", "r²SCAN had relaxed the crystal to 11.34 Å³ per atom.", "Band gap (r²SCAN0): 6.52 eV, indirect. The least direct gap is 6.56 eV. That is in the zone of the magnetic cell, which is twice as large as the crystal's primitive cell and folds its bands. On this structure r²SCAN's gap is 3.05 eV, and its least direct gap is 3.08 eV."]}, "run_times": {"this_calculation": ["The learned potential PET-OMat, first guess at the structure, which DFT may not use (20 atoms): 12 s on 4 vCPUs (AMD EPYC).", "r²SCAN single point, 7 runs: from 6 s (20 atoms, 16 k-points, spin-polarised) to 20 s (40 atoms, 16 k-points, spin-polarised, light settings) on 4 vCPUs (Intel Xeon), summing to 78 s.", "r²SCAN single point, 10 runs (spin-polarised): from 6 s (20 atoms, 196 k-points) to 30 s (40 atoms, 108 k-points) on 16 vCPUs, summing to 2.6 min.", "r²SCAN relaxation (20 atoms, 54 k-points, spin-polarised, 4 steps): 5 s on 16 vCPUs (AMD EPYC).", "r²SCAN0 single point, 2 runs (spin-polarised): 23 s (20 atoms, 16 k-points) and 36 s (40 atoms, 2×2×2 k-mesh) on 16 vCPUs (AMD EPYC).", "PBEsol+U single point, 2 runs (spin-polarised): 7 s (20 atoms, 3×3×3 k-mesh) and 16 s (40 atoms, 9 k-points) on 4 vCPUs (Intel Xeon).", "r²SCAN0 single point, 2 runs (spin-polarised): 1.7 min (20 atoms, 16 k-points) and 4.6 min (40 atoms, 2×2×2 k-mesh) on 16 vCPUs.", "r²SCAN0 relaxation, 2 runs (spin-polarised, 5 steps): 92 s (40 atoms, 2×2×2 k-mesh) and 4.0 min (20 atoms, 16 k-points) on 16 vCPUs.", "r²SCAN single point with band energies, 2 runs (40 atoms, 98 k-points, spin-polarised): 82 s (bands at 41 k-points) and 2.6 min (bands at 44 k-points) on 16 vCPUs (Intel Xeon).", "r²SCAN0 single point with band energies (40 atoms, 16 k-points, bands at 2 k-points, spin-polarised): 3.4 min on 16 vCPUs (Intel Xeon).", "Together these used 6.2 vCPU-hours."]}}